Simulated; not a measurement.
{"formula": "Ba4Bi2O9", "space_group": "P-1", "property": "electronic permittivity and Born charges", "method": {"name": "HSE06 perturbation theory, with the ions held, on the structure from r²SCAN", "program": "dft", "known_error": "In our tests of HSE06 on 19 crystals without moments, the electronic permittivity was typically 2% from the measured one, and at worst 35% too low."}, "notes": ["The indices and the reflectance, at normal incidence, hold well below the gap and above the vibrations, and the polarisability is by Clausius and Mossotti's relation. A single permittivity is a mean over directions, and the single index and the reflectance follow from the mean electronic permittivity. The principal indices are listed lowest first, and the birefringence is their spread.", "Tensors have x along a and y in the plane of a and b, and a Born tensor is that of the atom at its site's listed position, with a row for each direction of the field. An element's sites are numbered in the structure's order.", "The structure's stability wasn't tested in HSE06.", "The values leave out spin–orbit coupling.", "The remaining notes are on the crystal's structure and ground state.", "The gap in r²SCAN is typically 20 to 30% too narrow, by our tests."], "caution": "Some of these results are doubtful; see the notes after them.", "structure": {"cell": {"a": 6.242, "b": 8.797, "c": 11.012, "alpha": 113.94, "beta": 105.86, "gamma": 90.93}, "sites": [["Ba", "2i", 0.151, 0.3879, 0.3097], ["Ba", "2i", 0.1507, 0.9104, 0.3111], ["Ba", "2i", 0.3263, 0.3265, 0.6594], ["Ba", "2i", 0.4948, 0.7435, 0.9952], ["Bi", "1a", 0, 0, 0], ["Bi", "1c", 0, 0.5, 0], ["Bi", "2i", 0.3484, 0.8445, 0.6771], ["O", "2i", 0.0547, 0.7604, 1.0048], ["O", "2i", 0.0675, 0.8115, 0.5141], ["O", "2i", 0.1261, 0.9347, 0.8263], ["O", "2i", 0.2238, 0.425, 0.8883], ["O", "2i", 0.2553, 0.5732, 0.1871], ["O", "2i", 0.2858, 0.6229, 0.687], ["O", "2i", 0.3267, 0.112, 0.1364], ["O", "2i", 0.4318, 0.2324, 0.4375], ["O", "2i", 0.4349, 0.0906, 0.7291]], "relaxed_in": "r²SCAN", "starting_structure": "a guess, made by putting other elements into another crystal's structure, and relaxing or resizing it with learned potentials"}, "values": {"electronic_permittivity": 4.29, "refractive_index": 2.07, "principal_refractive_indices": [2.047, 2.075, 2.09], "birefringence": 0.043, "reflectance_below_the_gap": 0.122, "electronic_polarisability_Å3_per_formula_unit": 32.8, "electronic_permittivity_tensor": [[4.3, 0.01, -0.02], [0.01, 4.35, -0.04], [-0.02, -0.04, 4.2]], "born_charges_e": [{"site": "Ba1", "mean": 2.67, "tensor": [[2.6, -0.12, 0.07], [0.08, 2.82, -0.03], [-0.05, -0.01, 2.58]]}, {"site": "Ba2", "mean": 2.68, "tensor": [[2.58, -0.04, -0.11], [0.06, 2.77, -0.14], [-0.15, -0.24, 2.7]]}, {"site": "Ba3", "mean": 3.14, "tensor": [[2.82, 0.16, -0.19], [-0.23, 3.12, -0.15], [0.19, 0.04, 3.48]]}, {"site": "Ba4", "mean": 2.63, "tensor": [[2.97, 0.09, 0.03], [-0.02, 2.64, -0.07], [-0.04, -0.06, 2.28]]}, {"site": "Bi1", "mean": 4.94, "tensor": [[5.0, 0.36, -0.42], [-0.45, 5.18, -0.08], [0.11, 0.06, 4.66]]}, {"site": "Bi2", "mean": 4.74, "tensor": [[4.02, -0.17, 0.17], [0.42, 6.41, 0.04], [-0.05, -0.03, 3.8]]}, {"site": "Bi3", "mean": 4.68, "tensor": [[5.59, -0.41, 0.22], [0.03, 3.52, -0.04], [-0.14, -0.26, 4.94]]}, {"site": "O1", "mean": -2.48, "tensor": [[-1.77, 0.09, 0.01], [0.08, -4.04, 0.04], [-0.02, 0.03, -1.61]]}, {"site": "O2", "mean": -2.32, "tensor": [[-2.32, 0.13, -0.57], [0.07, -1.68, 0.26], [-0.58, 0.31, -2.96]]}, {"site": "O3", "mean": -2.36, "tensor": [[-2.82, -0.03, 0.99], [0.04, -1.7, 0.07], [0.9, 0.14, -2.56]]}, {"site": "O4", "mean": -2.24, "tensor": [[-2.51, 0.08, 0.4], [0.06, -2.22, -0.02], [0.45, -0.04, -1.99]]}, {"site": "O5", "mean": -2.28, "tensor": [[-2.05, 0.01, -0.52], [-0.06, -2.36, 0.13], [-0.48, 0.12, -2.43]]}, {"site": "O6", "mean": -2.18, "tensor": [[-2.11, -0.13, -0.05], [-0.17, -2.64, -0.11], [0.03, -0.02, -1.8]]}, {"site": "O7", "mean": -2.29, "tensor": [[-2.83, -0.11, -0.75], [0.02, -1.67, 0.09], [-0.81, 0.02, -2.38]]}, {"site": "O8", "mean": -2.31, "tensor": [[-2.63, 0.17, 0.53], [0.14, -1.73, -0.01], [0.6, 0.06, -2.59]]}, {"site": "O9", "mean": -2.18, "tensor": [[-2.03, -0.01, 0.07], [-0.08, -2.62, 0], [0.07, -0.12, -1.89]]}]}, "ground_state": {"method": "r²SCAN", "program": "dft", "energy_above_hull_meV_per_atom": 0, "magnetic_order": "none"}, "notes_on_the_results": {"notes": ["Where the gap without exact exchange is narrow or closed, as it is here, HSE06's electronic permittivity can be far off. In our test on PbS, as HSE06 relaxed it, it was 24% too low."]}, "run_times": {"this_property": ["HSE06 single point (30 atoms, 16 k-points): 35 s on 16 vCPUs (AMD EPYC).", "HSE06 DFPT permittivity and Born charges with their ground state (30 atoms, 16 k-points, further k-points of its own for the field's response): 4.3 min on 32 vCPUs (AMD EPYC).", "Together these used 2.5 vCPU-hours."]}}